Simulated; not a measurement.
{"formula": "LaBi5", "space_group": "Cmmm", "property": "plasma frequency and Fermi velocity", "method": {"name": "r²SCAN+rVV10", "program": "The DFT code and BoltzTraP2 26.3.1", "known_error": "In our tests on 28 metals, its plasma frequencies missed the measured ones by 13% in the median and were mostly too high, most of all in the magnets Fe and FeSn, at 1.7 and 2.6 times the measured."}, "notes": ["BoltzTraP2 interpolated the bands from 3553 irreducible k-points. The sums over the Fermi surface are at 300 K, without spin–orbit coupling. The plasma frequency is Drude's, unscreened. All electrons are taken to have one mean free path λ, which isn't calculated. Correlations that make electrons heavier are left out."], "caution": "The crystal's structure or ground state is in some doubt; see the notes after the results.", "structure": {"cell": {"a": 4.894, "b": 16.353, "c": 4.679}, "sites": [["La", "2a", 0, 0, 0], ["Bi", "2c", 0.5, 0, 0.5], ["Bi", "4i", 0, 0.3483, 0], ["Bi", "4j", 0, 0.1795, 0.5]], "relaxed_in": "r²SCAN+rVV10", "starting_structure": "a calculated one from the Alexandria database"}, "values": {"plasma_frequency_eV": 5.27, "rms_fermi_velocity_1e5_m_per_s": 8.11, "resistivity_times_mean_free_path_1e-16_ohm_m2": 15.5, "lowest_plasma_frequency_eV": 4.74, "highest_plasma_frequency_eV": 5.68, "resistivity_times_mean_free_path_along_best_axis_1e-16_ohm_m2": 14.0, "resistivity_times_mean_free_path_along_worst_axis_1e-16_ohm_m2": 18.9}, "ground_state": {"method": "r²SCAN+rVV10", "program": "dft", "energy_above_hull_meV_per_atom": 91, "magnetic_order": "none"}, "notes_on_the_results": {"notes": ["The plasma frequency is 5.68 eV along a, 5.35 along c and 4.74 along b, with a root mean square of 5.27. On their own k-mesh, these sums have 0.50 states per eV and atom at the Fermi level.", "The resistivity times λ is 14.0 × 10⁻¹⁶ Ω m² along a, 14.4 along c and 18.9 along b, with a harmonic mean of 15.5.", "The remaining notes are on the crystal's structure and ground state.", "Learned potentials relaxed some other structures of this formula and put them higher, and DFT didn't calculate them, so one may still be lower.", "Spin–orbit coupling takes the ground state's density of states at the Fermi level from 0.51 to 0.67 per eV per atom. So large a change may come from a sharp peak, and is then unreliable."]}, "run_times": {"this_property": ["r²SCAN+rVV10 single point with band energies (6 atoms, 224 k-points, bands at 84 k-points): 26 s on 4 vCPUs (Intel Xeon).", "r²SCAN+rVV10 single point with band energies, 9 runs (6 atoms, 224 k-points): from 9 s (bands at 320 k-points) to 18 s (bands at 1,777 k-points) on 16 vCPUs, summing to 1.8 min.", "BoltzTraP2, band interpolation and Boltzmann transport, 4 runs (6 atoms, 5 bands): from 8 s (190 irreducible k-points) to 15 s (484 irreducible k-points) on 4 vCPUs, summing to 48 s.", "BoltzTraP2, band interpolation and Boltzmann transport (6 atoms, 5 bands, 3,553 irreducible k-points): 42 s on 32 vCPUs (Intel Xeon).", "Together these used 56 vCPU-minutes."]}}